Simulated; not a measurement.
{"step": "BH2OC(CH3)(CHC(CH3)(O))* → acac* + BH2*", "abbreviations": {"acac": "acetylacetonate, C5H7O2"}, "face": "Mo(321)", "about": "Part of a network of reactions for the thermal atomic layer deposition of Mo on itself. The slab was cut from the crystal at rev-vdW-DF2's lattice (a = 3.149 Å), and is 8.2 Å thick, with its lowest 45% of atoms held. It has narrow (110) terraces, between close-packed steps. In rev-vdW-DF2's tests of this slab with Cl, CO and an adatom, a finer k-mesh than the energies' moved an energy of adsorption by up to 0.02 eV (0.9%), a wider cell (where the site was the same) by 0.010 eV (0.5%), and more held layers by 0.007 eV (0.4%), where the percentages are of those energies' mean size.", "method": "Plane-wave PAW DFT in our DFT code. rev-vdW-DF2 made the structures and vibrations, from starts that learned potentials proposed, and r²SCAN+rVV10, optB88-vdW and RPBE are single points on those structures. optB88-vdW is close kin to rev-vdW-DF2, so their agreement shows little, and RPBE has no dispersion, so it binds large fragments too weakly. A star marks what is adsorbed. Each fragment is alone in its cell on a clean face, where a film that grows is crowded and rough. Energies are electronic, with no zero-point energy unless they say so. The slab is Mo66, with its lowest 30 atoms held, in a cell of 1.11 nm² by 25 Å, with a dipole correction. Its k-mesh is 2×2 shifted for structures and 3×3 for energies, which are extrapolated from a Gaussian smearing of 0.2 eV. Each energy had a search for lower electronic states. rev-vdW-DF2's also tested for a magnet, and the other methods have spin only where it found one. Wavenumbers are with the slab held still, so by the reduced mass the stretch of a bond to one of its atoms is too low, by up to about half where that atom is much the lighter. Reactants and products are each at their lowest found, and apart, from runs that aren't among those timed here. Free molecules and solids were relaxed in rev-vdW-DF2 too, in cells and meshes of their own, and each method has one cutoff for them and the slab. Atoms count as bonded within 1.22 times the sum of their covalent radii plus 0.1 Å, and hollows of different stacking aren't told apart.", "search": "The learned potential PET-MAD began 18 scans and 40 guesses with the bonds half made, and refined the lowest, which it also tried at 24 other places. Another learned potential climbed from 32 copies of the lowest tops. DFT tried 1 of the lowest paths, and a lower one may exist. Moves between sites and conformers are taken to be faster than the step. One calculator jumped between all these structures, which is the likely cause of any warning on its trajectory's energy.", "known_errors": ["Against 15 barriers of small molecules on Ru, Rh, Ir and NiAl, derived from measurements (three are those of functionals that match molecular beams, one of them RPBE), the mean absolute error was 0.41 eV (46% of the mean size) in rev-vdW-DF2, 0.50 (55%) in r²SCAN+rVV10, 0.35 (39%) in optB88-vdW and 0.16 (18%) in RPBE. On average rev-vdW-DF2 put the 7 from the gas 0.56 eV (77%) too low, the 5 splittings on the surface 0.29 eV (31%) too low and the 3 recombinations 0.28 eV (22%) too high. In rev-vdW-DF2, 29 differences between them of over 0.2 eV (0.87 on average) were 58% off, and 86% had the right sign. So rev-vdW-DF2 missed our pass mark (0.2 eV and 25%, with differences under 50% off and 85% right in sign). RPBE met it. Trends between faces are barely tested. No measured case had a halogen, a precursor or a large ligand, or was on Mo or a silicide.", "A random 162 steps were searched again on PET-MAD alone, about three times as hard and from another seed. In rev-vdW-DF2 its top was over 0.1 eV lower (about 14% of a typical barrier) in 24, and that much higher in 11. Only 10 of the lower ones were converged saddles that lead to the products, and those were at most 0.5 eV lower.", "As a test of the program alone, VASP made r²SCAN+rVV10 single points on the same structures for 1099 steps of smaller fragments without spin. Its barriers differed from our DFT code's by a mean 0.004 eV (0.6% of their mean size), and by at most 0.03."], "outcome": "The top is a saddle that was converged on DFT's forces, with a negative curvature along its mode. DFT relaxations from its two sides gave the structures before and after it. Those could stop at 0.05 eV/Å, so either may be a shelf and no true minimum.", "top_above_the_reactants_eV": {"rev-vdW-DF2": 0.45, "r²SCAN+rVV10": 0.47, "optB88-vdW": 0.43, "RPBE": 0.5, "range": "0.07 eV, 15% of their mean size (0.04 eV without RPBE)"}, "top_above_the_free_molecule_eV": {"rev-vdW-DF2": -3.11, "r²SCAN+rVV10": -3.57, "optB88-vdW": -2.92, "RPBE": -1.34, "range": "2.23 eV, 82% of their mean size (0.65 eV without RPBE)", "signs": "agree"}, "reaction_energy_eV": {"rev-vdW-DF2": -0.85, "r²SCAN+rVV10": -0.95, "optB88-vdW": -0.83, "RPBE": -0.72, "range": "0.23 eV, 27% of their mean size (0.12 eV without RPBE)", "signs": "agree"}, "rates": {"about": "By transition-state theory, at kT/h over the highest in free energy of the top and the two sides, with no tunnelling, diffusion or count of equivalent paths. Where two fragments meet, a constant is per site, and is to be multiplied by both coverages. The adsorbate's atoms vibrate harmonically on a rigid slab, with imaginary modes and those under 50 cm⁻¹ raised to that, which understates the entropy of what is loosely bound.", "°C": [200, 300, 400], "forward": {"rev-vdW-DF2_zero_point_change_to_the_top_eV": -0.03, "rev-vdW-DF2_prefactor_over_the_top_at_300_°C_per_s": "6.0e+12", "log10_rate_constant_per_s": {"rev-vdW-DF2": [8.3, 9.1, 9.7], "r²SCAN+rVV10": [8.0, 8.9, 9.5], "optB88-vdW": [8.4, 9.2, 9.8], "RPBE": [7.7, 8.7, 9.3], "range": [0.7, 0.5, 0.5], "range_without_RPBE": [0.4, 0.3, 0.3]}}, "backward": {"rev-vdW-DF2_zero_point_change_to_the_top_eV": 0.01, "rev-vdW-DF2_prefactor_over_the_top_at_300_°C_per_s": "6.0e+12", "log10_rate_constant_per_s": {"rev-vdW-DF2": [-1.1, 1.3, 3.0], "r²SCAN+rVV10": [-2.5, 0.2, 2.1], "optB88-vdW": [-0.8, 1.6, 3.3], "RPBE": [-0.3, 2.0, 3.6], "range": [2.2, 1.8, 1.5], "range_without_RPBE": [1.7, 1.4, 1.2]}}, "from_the_gas": {"about": "Of an ideal gas that is trapped at every collision, and then either leaves or takes this step, on 15 sites a nm².", "collisions_per_site_and_s_at_10_Pa": [7600.0, 6900.0, 6400.0], "log10_chance_per_collision": {"rev-vdW-DF2": [0.0, 0.0, 0.0], "r²SCAN+rVV10": [0.0, 0.0, 0.0], "optB88-vdW": [0.0, 0.0, 0.0], "RPBE": [0.0, 0.0, 0.0], "range": [0.0, 0.0, 0.0], "range_without_RPBE": [0.0, 0.0, 0.0]}}}, "in_rev-vdW-DF2": {"apart": {"BH2OC(CH3)(CHC(CH3)(O))*": "B to 4 Mo; H to 2 Mo; H to 1 Mo; O to 1 Mo (×2); C to 2 Mo (×2); C to 1 Mo", "BH2*": "B to 4 Mo; H to 1 Mo (×2)", "acac*": "C to 1 Mo; O to 2 Mo (×2); C to 2 Mo (×2)"}, "along_the_path": {"before": {"eV_against_the_top_on_the_structures_mesh": -0.33, "parting_B1–O4_Å": 1.5, "bonded": "B to 4 Mo; H to 1 Mo (×2); O to 1 Mo; C to 1 Mo (×3); O to 2 Mo"}, "top": {"eV_against_the_top_on_the_structures_mesh": 0.0, "parting_B1–O4_Å": 2.0, "bonded": "B to 4 Mo; H to 1 Mo (×2); O to 1 Mo; C to 2 Mo; C to 1 Mo (×2); O to 2 Mo"}, "after": {"eV_against_the_top_on_the_structures_mesh": -0.74, "parting_B1–O4_Å": 3.4, "bonded": "B to 4 Mo; H to 1 Mo (×2); O to 1 Mo; C to 2 Mo; C to 1 Mo (×2); O to 2 Mo"}}, "at_the_top": {"bonds_to_the_slab_Å": {"B1–Mo(s)": [2.28, 2.31, 2.42, 2.47], "H2–Mo(s)": [1.98], "H3–Mo(s)": [1.99], "O4–Mo(s)": [2.07], "C5–Mo(s)": [2.41, 2.56], "C10–Mo(s)": [2.35], "C12–Mo(s)": [2.27], "O17–Mo(s)": [2.12, 2.23]}, "own_bonds_Å": {"B1–H2": 1.32, "B1–H3": 1.27, "O4–C5": 1.41, "C5–C6": 1.51, "C5–C10": 1.44, "C10–C12": 1.42, "C12–C13": 1.5, "C12–O17": 1.38}, "bader_charge_e": -1.81, "bader_charges_e": {"B1": 0.56, "O4": -1.04, "C5": 0.3, "C6": 0.03, "C10": -0.13, "C12": 0.4, "C13": 0.03, "O17": -1.1}, "work_function_eV": {"clean": 4.45, "with_it": 4.05}, "d_band_centre_of_the_bonded_atoms_when_clean_eV": -0.19, "largest_move_of_a_slab_atom_Å": 0.2, "wavenumbers_cm-1": "247i 81 127 146 166 177 197 211 264 299 333 337 341 370 412 437 484 502 509 548 575 683 768 827 850 936 975 988 1005 1037 1065 1160 1183 1231 1279 1336 1353 1404 1408 1415 1421 1455 1653 1988 2902 2909 2949 2957 3021 3048 3050", "structure_Å": "B1 0.00 0.00 0.41; H2 -1.13 0.66 0.55; H3 0.92 0.57 1.09; O4 -0.47 -1.32 1.84; C5 0.50 -2.34 1.98; C6 1.86 -1.84 2.40; H7 2.28 -1.13 1.66; H8 2.56 -2.67 2.53; H9 1.75 -1.30 3.36; C10 -0.01 -3.62 2.42; H11 -1.06 -3.68 2.75; C12 0.70 -4.83 2.27; C13 0.26 -6.13 2.86; H14 0.52 -6.97 2.20; H15 -0.83 -6.13 3.03; H16 0.76 -6.29 3.83; O17 1.97 -4.73 1.74; Mo(s) -1.28 0.56 -1.42; Mo(s) 0.72 -1.35 -1.47; Mo(s) 1.68 1.09 -0.68; Mo(s) -1.21 -2.13 0.09; Mo(s) 0.60 -3.94 0.18; Mo(s) 2.68 -5.85 0.09"}}, "notes": ["No barrier was sought between the gas and its adsorbed state."], "run_times": ["a search for a fragment's poses with the learned potential PET-MAD (83 atoms): 550 s on 16 vCPUs (AMD EPYC).", "a search for a step's saddles with the learned potential PET-MAD (83 atoms): 535 s on 16 vCPUs (AMD EPYC).", "rev-vdW-DF2 search for a saddle and its ends in our DFT code, with the learned potential PET-MAD choosing the steps (83 atoms): 582 s on 16 vCPUs (Intel Xeon).", "rev-vdW-DF2 relaxation of a slab in our DFT code (66 atoms): 29 s on 16 vCPUs (AMD EPYC).", "rev-vdW-DF2 single point on a slab in our DFT code, with a search for lower electronic states, 3 runs (66 to 83 atoms): 16 to 1,497 s each on 16 vCPUs (AMD EPYC, Intel Xeon).", "r²SCAN+rVV10 single point on a slab in our DFT code, with a search for lower electronic states, 2 runs (66 to 83 atoms): 117 to 142 s each on 16 vCPUs (AMD EPYC).", "optB88-vdW single point on a slab in our DFT code, with a search for lower electronic states, 2 runs (66 to 83 atoms): 36 to 105 s each on 16 vCPUs (AMD EPYC).", "RPBE single point on a slab in our DFT code, with a search for lower electronic states, 2 runs (66 to 83 atoms): 34 to 153 s each on 16 vCPUs (AMD EPYC, Intel Xeon).", "searches for saddles and their ends with a learned potential, and not DFT (83 atoms): 18 s on one shared H100.", "rev-vdW-DF2 force constants of an adsorbate by finite differences in our DFT code, 3 runs (83 atoms): 464 to 2,039 s each on 16 vCPUs (AMD EPYC, Intel Xeon)."]}